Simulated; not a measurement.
{"formula": "Fe5Pt4", "space_group": "I4/mmm", "property": "magnetocrystalline anisotropy and orbital moments", "method": {"name": "r²SCAN with spin–orbit coupling, in the projected form, by second variation, summed by tetrahedra, without the spins' canting", "program": "dft", "known_error": "On 20 ferromagnetic metals in our tests, given their measured structures and orders, it had the measured easy direction for 16 and the anisotropy constant within a factor of two for 10, but another order can reverse its sign. r²SCAN has no unique form for spins that can tilt. On 60 random magnets with small cells, in the DFT code but with smearing, older PAW data and coarser k-meshes, the spin–orbit part in its multicollinear form, which we trust less, differed from the projected form's by a median of 21%, and had the other sign for 6."}, "notes": ["With so heavy an element, second variation can be a third off a self-consistent result.", "The anisotropy is for 0 K, and includes the dipolar energy. We haven't tested the orbital moments against measurements.", "An element's sites are numbered as they come in the structure.", "The remaining notes are on the crystal's structure and ground state.", "r²SCAN puts the magnetic metals Cr, Fe and Co too low in energy beside many of their compounds, so one that has been made can seem unstable, most of all where that element is among its competing phases.", "r²SCAN can give a metal moments that are too large, or that the real one lacks, and can choose the wrong order."], "structure": {"cell": {"a": 8.024, "c": 3.867}, "sites": [["Fe", "2a", 0, 0, 0], ["Fe", "8i", 0.3327, 0, 0], ["Pt", "8h", 0.3322, 0.3322, 0]], "relaxed_in": "r²SCAN", "starting_structure": "a calculated one from the Alexandria database"}, "values": {"anisotropy_constant_MJ_per_m3": -1.58, "anisotropy_energy_meV_per_magnetic_atom": -0.25, "easy_plane_at_right_angles_to": "c", "direction_is_clear_of_the_k_point_error": true, "field_that_turns_it_out_of_the_plane_T": 2.5, "spin_magnetisation_T": 1.57, "orbital_moments_μB": {"spins along c": {"Fe1": 0.075, "Fe2": 0.072, "Pt": 0.067}, "spins along a": {"Fe1": 0.084, "Fe2": 0.08, "Pt": 0.083}}}, "ground_state": {"method": "r²SCAN", "program": "dft", "energy_above_hull_meV_per_atom": 74, "magnetic_order": "ferromagnetic"}, "notes_on_the_results": {"notes": ["Spin–orbit coupling is added to the collinear state by second variation. In r²SCAN the spin moments within atomic spheres are Fe1 3.14, Fe2 3.23, Pt 0.36 μB. The magnetic atoms are taken to be those of Fe1 and Fe2.", "The spins lie in the plane at right angles to c. Along c they cost 0.246 meV per magnetic atom more, so K = −1.58 MJ/m³, to within about 0.12 from the k-points and how they are summed.", "In meV per magnetic atom, the energy along a less that along c is made of −0.240 from spin–orbit coupling in second variation with smearing, +0.000 from removing the smearing and −0.005 from the dipolar fields between the atoms (without a sample's shape). Half the change in each element's spin–orbit energy is Fe −0.116, Pt −0.030. That splits what two elements cause together equally between them, and would add up to the first part if second order were exact. Here the shares add up to −0.146, which is far from it, so they are at best a rough guide to which element causes the anisotropy.", "Orbital moments are means over a site's atoms, projected on orthogonalised (Löwdin) atomic orbitals, in second variation, and positive where parallel to the atom's spin.", "As a magnet it has no easy axis, and so no magnetic hardness.", "The dipolar part is summed over the spin density of the run without spin–orbit coupling. It leaves out each atom's field on itself, taking an atom to be all the points that lie nearest to it.", "In its projected form, r²SCAN sees the spin density only along the direction that is being tested, so a tilt of the spins away from that direction has no exchange field. Symmetry lets the spins cant when they lie along some of these directions. The projected form leaves out the energy of that canting, which can exceed the whole anisotropy, and reverse its sign.", "The finest k-mesh has 9,720 points. The directions' energies are summed on it by tetrahedra, which have no smearing but converge more slowly with the k-mesh. The density, the spin and orbital moments and the elements' shares have a Gaussian smearing of 0.1 eV. The PAW data and the cutoff, of 627 eV, are the defaults of the DFT code.", "The remaining notes are on the crystal's structure and ground state.", "Another structure of this formula, one from Alexandria in space group I4/mmm too but with its atoms arranged differently, lies 12 meV per atom below the crystal."]}, "run_times": {"this_property": ["r²SCAN single point (9 atoms, 360 k-points, spin-polarised): 65 s on 4 vCPUs (Intel Xeon).", "NumPy and SciPy, dipolar sum over the spin density: 12 s on 4 vCPUs (Intel Xeon).", "r²SCAN single point with force-theorem magnetic anisotropy, continued from the converged state, 2 runs (9 atoms, 360 k-points, spin-polarised): 9.7 min (2,880-point k-mesh for the non-self-consistent bands) and 18 min (9,720-point k-mesh for the non-self-consistent bands) on 4 vCPUs (Intel Xeon).", "Together these used 1.9 vCPU-hours."]}}